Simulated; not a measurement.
{"formula": "Cd2Sn2SbAs3", "space_group": "C2", "property": "surface energy and work function", "of": {"face": "(1 1 1)", "terminations": ["SbAs3, with Sn at 0.80 Å beneath it as cut", "Cd2Sn, with Sn at 0.13 Å beneath it as cut"]}, "method": {"name": "r²SCAN+rVV10 on a slab", "program": "dft", "known_error": "In our r²SCAN tests, work functions were 0.2 eV too low on average and up to 0.7 (37 faces of 16 crystals), and five elements' mean surface energies within 21% of measurement; compounds' are untested."}, "notes": ["The surface stress is rough: in our test on one face of a metal, it went from 0.8 to 1.9 N/m with the mesh and the thickness.", "The cut breaks 3.0 Cd–As (2.64 to 2.66 Å), 1.5 Sn–As (2.64 Å) and 1.5 Sn–Sb (2.79 Å) bonds per nm², for the two new faces together.", "The slab's two sides differ, so its energy and stress are their means, and any pair of numbers is in the order of the terminations.", "The slab is bare and stoichiometric. A learned potential (PET-OMat) chose its cut and starting positions, from which r²SCAN+rVV10 relaxed it, with its middle held. A reconstruction may have been missed, and no other thickness was tried.", "The values leave out spin–orbit coupling."], "caution": "Some of these results are doubtful; see the notes after them.", "values": {"mean_surface_energy_J_per_m2": 0.61, "work_function_eV": null, "mean_tensile_surface_stress_averaged_over_directions_N_per_m": 0.2, "outer_atoms_move_out_from_slab_middle_A": [{"As": {"least": -1.16, "greatest": 0.5}, "Sb": -1.03}, {"Sn": 0.29, "Cd": -0.75}]}, "structure": {"cell": {"a": 13.642, "b": 6.202, "c": 6.239, "beta": 116.67}, "sites": [["Cd", "4c", 0.1316, 0, 0.8689], ["Sn", "4c", 0.1278, 0.4765, 0.3875], ["Sb", "2a", 0, 0.7406, 0], ["As", "2b", 0, 0.2362, 0.5], ["As", "4c", 0.2498, 0.7349, 0.7432]], "relaxed_in": "r²SCAN+rVV10", "starting_structure": "a calculated one from the Open Quantum Materials Database", "slab": {"atoms": 24, "thickness_A": 10.7, "surface_cell": {"a": 7.49, "b": 8.8, "gamma": 90.1}}}, "ground_state": {"method": "r²SCAN+rVV10", "program": "dft", "energy_above_hull_meV_per_atom": 11, "magnetic_order": "none"}, "notes_on_the_results": {"notes": ["The crystal has next to no gap, but the slab has one of 0.39 eV, and its Fermi level is taken at the middle of that. So its levels are unreliable, and aren't given as values.", "Relaxing forms new Sb–As bonds of 2.76 Å.", "It moves Sb atoms by up to 1.7 Å, so the values are of a face that has rearranged, and may no longer end as it was cut.", "The remaining notes are on the crystal's structure and ground state.", "The ground state's bands, in r²SCAN+rVV10, touch or overlap only slightly, and that functional can close a real gap."]}, "run_times": {"this_property": ["The learned potential PET-OMat, first guess at the structure, which DFT may not use (8 atoms): 11 s on 4 vCPUs (AMD EPYC).", "The learned potential PET-OMat, screening and relaxations of candidate slabs, 3 runs (at most 112 atoms): from 52 s (1 face) to 3.7 min (15 faces) on 16 vCPUs, summing to 5.5 min.", "r²SCAN+rVV10 relaxation in a fixed cell, 7 runs (cell with vacuum): from 1.7 min (24 atoms, 30 k-points, 6 steps) to 7.4 min (48 atoms, 18 k-points, 16 steps) on 16 vCPUs (AMD EPYC), summing to 27 min.", "r²SCAN+rVV10 single point, 14 runs: from 51 s (8 atoms, 864 k-points) to 4.2 min (48 atoms, 45 k-points, cell with vacuum) on 16 vCPUs (AMD EPYC), summing to 30 min.", "r²SCAN+rVV10 single point with band energies, 4 runs (cell with vacuum): from 2.4 min (24 atoms, 56 k-points, bands at 20 k-points) to 6.2 min (48 atoms, 45 k-points, bands at 17 k-points) on 16 vCPUs (AMD EPYC), summing to 17 min.", "Together these used 21 vCPU-hours.", "These runs were for 7 cuts of its faces together."]}}